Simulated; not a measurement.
{"formula": "Cu4SiP8", "space_group": "I4_1/a", "property": "point defect", "of": {"defect": "P vacancy", "site": ["P", "16f", 0.1536, 0.4776, 0.1041]}, "method": {"name": "DD-RSH-CAM supercell at one k-point, with the atoms held where r²SCAN left them after a search in PBEsol, and corrected for its size", "program": "VASP 6.6.1, with our DFT code for the band gap and the permittivities, our DFT code for the step to the valence-band top, and pydefect 0.10.1 for the correction", "known_error": "This sort of defect wasn't checked systematically, but donors' levels deeper than 0.1 eV were 0.4 eV from measured ones on average, and anion vacancies' 0.2 eV. Any check of this hybrid's levels against measurement, here or in the notes, used r²SCAN's step from the supercell's highest filled level to the valence-band top. None was repeated with the hybrid's own step, which is used here. That step is calculated in our DFT code, and is taken to be the same in VASP."}, "notes": ["The remaining notes are on the crystal's structure and ground state.", "The gap in r²SCAN is typically 20 to 30% too narrow, by our tests."], "caution": "Some of these results are doubtful; see the notes after them.", "values": {"host_band_gap_eV": 1.78, "stable_charges": [0, -1, -2, -3], "transition_levels": [{"charges": "0/-1", "above_valence_band_eV": null, "below_conduction_band_eV": null}, {"charges": "-1/-2", "above_valence_band_eV": 1.32, "below_conduction_band_eV": 0.46}, {"charges": "-2/-3", "above_valence_band_eV": 1.56, "below_conduction_band_eV": 0.22}]}, "structure": {"origin_choice": 2, "cell": {"a": 12.182, "c": 5.7}, "sites": [["Cu", "16f", 0.0121, 0.0481, 0.6893], ["Si", "4a", 0, 0.25, 0.125], ["P", "16f", 0.0886, 0.1356, 0.3715], ["P", "16f", 0.1536, 0.4776, 0.1041]], "relaxed_in": "r²SCAN", "starting_structure": "a calculated one from the Materials Project"}, "ground_state": {"method": "r²SCAN", "program": "our DFT code", "energy_above_hull_meV_per_atom": 8, "magnetic_order": "none"}, "notes_on_the_results": {"notes": ["Charges from +3 to −3 were calculated, in a supercell of 78 atoms whose images lie 12.1 Å apart. There, at one mean-value k-point, away from Γ, VASP relaxed 23 defect structures with PBEsol, and then, with r²SCAN, the best at each charge that the defect held. A relaxation stops, often at its first step in the second functional, once it is predicted to gain under 4 meV more in the first or 8 meV in the second, and that gain is counted. One that runs out of steps may have up to 50 meV left. The size correction (after Kumagai and Oba) uses a static permittivity of 15.1 to 15.5 by axis. Of two sites it is on the one that is lowest at a charge of +1, by 0.26 eV in PBEsol. Its other charges were started only there, and on another site its levels may differ.", "VASP then ran DD-RSH-CAM on five of the defect's structures and on the perfect cell, with the atoms held. Those are the states that were stable in r²SCAN or might become so, and the hybrid hasn't tested any other charge. The valence-band top is the perfect cell's highest level, moved by DD-RSH-CAM's own step from its k-point to the true top, and the gap of 1.8 eV is DD-RSH-CAM's by our DFT code. The step from the perfect cell's highest filled level to the valence-band top is 0.25 eV, by two DD-RSH-CAM runs in our DFT code on r²SCAN's structures: the perfect supercell at its one k-point, and the crystal's own cell on a k-mesh. Having only one k-point shifts that level, usually downwards through the exact exchange, and counting the step from it cancels that error. DD-RSH-CAM's share of exact exchange falls from 100% at short range to 7% at long range, which is the inverse of the crystal's electronic permittivity, and is half way between at 0.4 Å. In our tests DD-RSH-CAM gives Cu₂O its measured gap, but makes those of CuCl, CuBr and CuI 0.5 to 0.8 eV too wide.", "A carrier is widely spread in the hybrid. In so small a cell its exchange with itself and the size correction then make its level too deep, so that isn't settled. In our tests such acceptors came out 0.15 to 0.35 eV deeper than measured.", "As the Fermi level rises through the gap, the defect's charge goes from 0 to −1, then −2, then −3. (0/−1) isn't settled, and came out 0.48 eV above the valence-band top and 1.30 eV below the conduction-band bottom. (−1/−2) lies 1.32 eV above the valence-band top and 0.46 eV below the conduction-band bottom. (−2/−3) lies 1.56 eV above the valence-band top and 0.22 eV below the conduction-band bottom. No positive state was found to be stable in the gap (though the crossing (+1/0) lies only 0.03 eV inside the valence band).", "Counting from the valence-band top, the study from r²SCAN's energies, in HSE06's gap of 1.9 eV, has (0/−1) at 0.30 eV; (−1/−2) at 1.35 eV; (−2/−3) at 1.70 eV. That puts (0/−1) 1.62 eV, (−1/−2) 0.57 eV and (−2/−3) 0.22 eV below HSE06's conduction-band bottom.", "At a charge of 0, with one unpaired electron and 38% of the atoms' spin on one P, its 3 nearest P (at first 2.18 to 2.22 Å away) move by up to 0.5 Å inwards, and its nearest Cu (at first 2.26 Å away) moves about 0.55 Å outwards, and two P have formed a bond of 2.50 Å. At a charge of −1, its 3 nearest P (at first 2.18 to 2.22 Å away) move by 0.2 to 0.5 Å inwards, and its nearest Cu (at first 2.26 Å away) moves about 0.55 Å outwards, and two P have formed a bond of 2.49 Å. At a charge of −2, with one unpaired electron and 56% of the atoms' spin on two P, its 3 nearest P (at first 2.18 to 2.22 Å away) move about 0.2 Å inwards, and its nearest Cu (at first 2.26 Å away) moves about 0.5 Å outwards. At a charge of −3, its 3 nearest P (at first 2.18 to 2.22 Å away) move about 0.2 Å inwards, and its nearest Cu (at first 2.26 Å away) moves about 0.5 Å outwards.", "At a charge of 0 a carrier has a wide orbital, which in so small a cell gains up to 0.12 eV too much by exchange with itself, so it may be bound that much less.", "That near the conduction-band bottom, and at so high a charge, (−2/−3) may not lie in the gap at all, given the error of the correction for the cell's size."]}, "run_times": {"this_property": ["Our DFT code, r²SCAN DFPT permittivity and Born charges with their ground state (26 atoms, 45 k-points, further k-points of its own for the field's response): 42 s on 16 vCPUs (AMD EPYC).", "Our DFT code, RPA@r²SCAN dielectric matrix at one q-point with its ground state (26 atoms, 3 k-points, 1,764 empty bands, 150 eV screening cutoff): 94 s on 16 vCPUs (AMD EPYC).", "Our DFT code, DD-RSH-CAM single point (26 atoms, 45 k-points): 4.3 min on 16 vCPUs (AMD EPYC).", "Our DFT code, DD-RSH-CAM's screened stand-in single point with band energies (26 atoms, 45 k-points, bands at 4 k-points): 6.2 min on 16 vCPUs (AMD EPYC).", "Our DFT code, r²SCAN single point (26 atoms, 24 k-points): 16 s on 4 vCPUs (AMD EPYC).", "Our DFT code, HSE06 single point with band energies (26 atoms, 45 k-points, bands at 4 k-points): 5.0 min on 16 vCPUs (AMD EPYC).", "Our DFT code, r²SCAN single point with band energies (26 atoms, 45 k-points, bands at 4 k-points): 15 s on 4 vCPUs (AMD EPYC).", "Our DFT code, r²SCAN DFPT Γ-point phonons, permittivity and Born charges with their ground state (26 atoms, 45 k-points, further k-points of its own for the field's response): 1.7 min on 16 vCPUs (AMD EPYC).", "pydefect, finite-size charge corrections, 28 runs: 2 s each on 4 vCPUs, summing to 56 s.", "Our DFT code, DD-RSH-CAM single point of the perfect supercell for the step to the valence-band top (78 atoms, 1 k-point): 43 s on 16 vCPUs (Intel Xeon).", "Our DFT code, DD-RSH-CAM single point with band edges for the step to the valence-band top (26 atoms, 45 k-points): 2.5 min on 16 vCPUs (Intel Xeon).", "Its runs, timed or not, include those on the perfect crystal, and the semilocal search for the defect's structures."]}}